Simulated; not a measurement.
{"material": "amorphous Si₈₅Sr₁₅ oxide", "family": "silicate glasses and oxynitrides", "design": {"base": "Si", "second": "Sr", "second_percent": 15, "third": null, "third_percent": 0, "fourth": null, "fourth_percent": 0, "nitrogen": 0}, "nominal_atomic_percent": {"O": 64.91, "Si": 29.82, "Sr": 5.26}, "method": "One cell of this glass, which learned potentials quenched from the melt and DFT then relaxed. One cell's values scatter about the glass's. Springs kept the hot anions from pairing. So fast a quench leaves more disorder than a real glass has, and the composition may really crystallise or unmix. VASP then calculated the cells in r²SCAN+rVV10 at one k-point, without spin. A cell counts as relaxed if no force is over 0.15 eV/Å. A learned potential proposes how the ions follow a strain or a field, and directions in which it slides are pinned. That can leave one cell's modulus a fifth too high. The moduli are Voigt's averages, an upper bound. Neighbours are counted within 1.32 times the cation's usual distance to its three nearest anions, and their means are over the cations. The mean bond length averages each kind of bond's median. The formation energy is from the elements' crystals and molecules, whose runs had their own cutoff and k-meshes, with no correction. The electrons' responses are plain r²SCAN's. The spectrum is of independent electrons on a finer mesh, with the empty bands raised by HSE06's shift. Tauc's line is fitted where α is 30,000 to 200,000 per cm, and no gap is given where it ends well below the cells' lowest transitions. The index is at 633 nm, from ε∞ in a finite field, with that spectrum's dispersion.", "check_against_measurements": {"summary": "Against measurements on dense films and bulk glasses of oxides and oxynitrides, this method's mean error, and its root-mean-square error in a change, were: density 1% low and 5% (45 cases); Young's modulus 18% low and 21% (29 cases); index 1% high and 3% (34 cases); dielectric constant κ 3% low and 37% (76 cases); Tauc gap 13% low and 23% (31 cases, and 1 with no value). Over amorphous materials of all sorts, they were 1% high and 2% for 50 bond lengths, and 1% high and 13% for 53 coordination numbers. No formation energy or thermal conductivity was compared.", "properties": {"density": {"bar": "met", "least_change_taken_as_resolved": "12%"}, "Young's modulus": {"bar": "missed, with an error in a change of 21% (23% among films), against a bar of 11% and 64% for predicting no change", "least_change_taken_as_resolved": "26%"}, "refractive index": {"bar": "missed, with an error in a change of 4.1% among films, against a bar of 3.5% and 19% for predicting no change", "least_change_taken_as_resolved": "7%"}, "dielectric constant κ": {"bar": "missed, with an error in a change of 37% (45% among films), against a bar of 15% and 90% for predicting no change", "least_change_taken_as_resolved": "57%"}, "Tauc gap": {"bar": "missed, with an error in a change of 23%, against a bar of 9% and 39% for predicting no change", "least_change_taken_as_resolved": "26%"}, "mean bond length": {"bar": "missed, with an error in a change of 2.7% among films, against a bar of 2% and 22% for predicting no change", "least_change_taken_as_resolved": "4%"}, "mean coordination number": {"bar": "missed, with an error in a change of 13% (15% among films), against a bar of 10% and 69% for predicting no change", "least_change_taken_as_resolved": "17%"}}}, "atoms_in_the_cell": {"O": 65, "Si": 30, "Sr": 5}, "density_g_per_cm3": 2.678, "youngs_modulus_gpa": 54.605, "mean_coordination": 4.286, "mean_bond_length_angstrom": 1.819, "formation_energy_ev_per_atom": -3.021, "static_dielectric_constant": 5.414, "refractive_index": 1.529, "tauc_gap_ev": 6.768, "bulk_modulus_gpa": 34.171, "shear_modulus_gpa": 22.131, "electronic_dielectric_constant": 2.309, "hse06_gap_between_levels_at_gamma_ev": 5.46, "failures": [], "structure_from_the_learned_potential": {"cubic_cell_side_angstrom": 11.315, "positions_angstrom": {"O": [[4.988, 1.812, 6.784], [11.166, 5.399, 11.251], [5.812, 6.062, 2.053], [1.66, 1.709, 10.669], [5.926, 9.816, 4.221], [3.866, 1.358, 9.145], [3.865, 2.317, 1.247], [3.874, 3.81, 5.547], [4.672, 6.13, 4.407], [4.76, 6.235, 9.947], [8.054, 0.665, 6.856], [6.174, 7.932, 8.39], [1.931, 4.317, 1.221], [10.7, 5.141, 6.157], [8.309, 11.165, 0.628], [3.941, 4.274, 2.809], [2.025, 10.767, 9.354], [7.46, 6.955, 10.053], [3.357, 1.308, 4.768], [10.319, 7.778, 6.015], [3.689, 0.074, 0.032], [6.01, 1.576, 0.198], [6.413, 9.58, 10.518], [8.677, 8.957, 10.746], [6.251, 4.687, 5.955], [0.176, 7.851, 10.192], [5.237, 0.079, 2.163], [2.123, 5.978, 10.054], [1.639, 6.198, 7.004], [9.24, 6.104, 4.213], [4.471, 8.938, 2.127], [8.153, 3.382, 7.32], [3.299, 8.061, 11.225], [8.489, 2.303, 11.264], [10.588, 0.619, 10.989], [4.267, 6.089, 6.954], [1.008, 3.644, 7.476], [1.902, 2.366, 2.894], [0.995, 9.815, 7.04], [6.996, 9.36, 1.819], [3.542, 10.904, 7.241], [6.976, 4.079, 0.792], [0.985, 2.337, 5.215], [7.473, 1.995, 2.405], [1.795, 8.912, 1.974], [8.347, 2.397, 4.9], [5.755, 2.317, 4.359], [5.954, 11.173, 8.16], [10.902, 5.076, 2.46], [8.035, 9.587, 8.286], [10.667, 2.81, 9.561], [1.188, 11.255, 3.982], [8.382, 6.032, 6.73], [7.227, 4.318, 3.411], [8.518, 5.964, 1.739], [6.685, 5.102, 8.5], [3.241, 6.717, 2.194], [10.281, 1.981, 6.758], [3.024, 8.16, 5.87], [11.095, 5.722, 8.718], [8.347, 0.575, 9.388], [1.372, 1.09, 7.502], [10.447, 7.753, 2.479], [11.111, 2.941, 0.815], [3.158, 7.798, 8.533]], "Si": [[4.398, 5.825, 2.832], [4.682, 0.964, 0.957], [7.561, 9.74, 0.383], [9.831, 6.324, 2.71], [1.921, 10.889, 7.702], [0.081, 2.087, 10.749], [7.165, 2.459, 0.891], [5.658, 9.877, 2.679], [8.73, 2.101, 6.441], [0.321, 4.426, 1.188], [7.584, 11.174, 8.174], [0.564, 2.26, 6.75], [2.959, 7.117, 7.049], [3.152, 8.232, 1.548], [7.392, 4.8, 7.057], [4.466, 2.306, 5.324], [2.77, 0.658, 10.151], [2.888, 3.301, 2.055], [7.198, 2.75, 3.817], [3.342, 7.059, 9.982], [4.58, 0.704, 7.861], [7.359, 8.603, 9.554], [7.148, 5.165, 2.03], [1.799, 1.366, 4.186], [9.683, 6.357, 5.733], [0.539, 6.319, 10.087], [8.982, 0.809, 10.839], [6.142, 6.487, 9.173], [0.481, 5.142, 7.329], [4.723, 5.17, 5.701]], "Sr": [[10.543, 8.762, 8.136], [9.06, 4.458, 10.043], [11.107, 9.283, 0.812], [1.02, 8.964, 4.51], [5.193, 9.12, 6.242]]}}, "structure_relaxed_by_dft": {"cubic_cell_side_angstrom": 11.289, "positions_angstrom": {"O": [[4.972, 1.813, 6.779], [11.132, 5.39, 11.25], [5.811, 6.105, 2.036], [1.659, 1.716, 10.616], [5.89, 9.824, 4.231], [3.878, 1.324, 9.135], [3.888, 2.347, 1.21], [3.856, 3.8, 5.511], [4.681, 6.134, 4.403], [4.745, 6.22, 9.947], [8.06, 0.627, 6.798], [6.171, 7.898, 8.384], [1.937, 4.324, 1.205], [10.665, 5.091, 6.159], [8.275, 11.167, 0.603], [3.968, 4.293, 2.778], [2.014, 10.72, 9.332], [7.451, 6.923, 10.061], [3.352, 1.285, 4.757], [10.3, 7.731, 6.024], [3.652, 0.065, 0.06], [5.995, 1.559, 0.156], [6.386, 9.557, 10.501], [8.654, 8.932, 10.748], [6.229, 4.664, 5.956], [0.171, 7.84, 10.186], [5.234, 0.113, 2.167], [2.116, 5.968, 10.037], [1.613, 6.195, 6.999], [9.201, 6.063, 4.218], [4.46, 8.957, 2.11], [8.119, 3.331, 7.302], [3.284, 8.065, 11.2], [8.46, 2.331, 11.21], [10.556, 0.628, 10.905], [4.241, 6.064, 6.948], [1.035, 3.629, 7.481], [1.944, 2.38, 2.886], [0.993, 9.772, 7.008], [6.985, 9.365, 1.839], [3.541, 10.854, 7.222], [6.914, 4.082, 0.776], [1.0, 2.351, 5.2], [7.455, 2.006, 2.373], [1.777, 8.921, 1.972], [8.348, 2.4, 4.865], [5.749, 2.296, 4.349], [5.955, 11.12, 8.12], [10.882, 5.03, 2.486], [8.04, 9.547, 8.283], [10.633, 2.858, 9.54], [1.165, 11.244, 3.958], [8.358, 5.993, 6.74], [7.173, 4.317, 3.396], [8.515, 5.919, 1.726], [6.676, 5.066, 8.509], [3.23, 6.737, 2.204], [10.274, 1.965, 6.745], [3.012, 8.137, 5.842], [11.057, 5.707, 8.715], [8.312, 0.6, 9.335], [1.386, 1.077, 7.479], [10.433, 7.712, 2.495], [11.097, 2.914, 0.822], [3.152, 7.793, 8.511]], "Si": [[4.401, 5.85, 2.823], [4.67, 0.968, 0.944], [7.532, 9.736, 0.393], [9.812, 6.281, 2.722], [1.922, 10.845, 7.677], [0.081, 2.097, 10.7], [7.131, 2.462, 0.861], [5.643, 9.886, 2.686], [8.725, 2.076, 6.407], [0.324, 4.402, 1.199], [7.583, 11.13, 8.127], [0.58, 2.255, 6.736], [2.938, 7.104, 7.03], [3.138, 8.249, 1.546], [7.371, 4.757, 7.06], [4.456, 2.292, 5.31], [2.759, 0.642, 10.128], [2.91, 3.319, 2.033], [7.183, 2.744, 3.796], [3.331, 7.055, 9.963], [4.581, 0.681, 7.838], [7.346, 8.574, 9.548], [7.117, 5.164, 2.014], [1.801, 1.371, 4.168], [9.654, 6.315, 5.739], [0.531, 6.303, 10.081], [8.95, 0.834, 10.784], [6.132, 6.452, 9.176], [0.474, 5.117, 7.332], [4.708, 5.157, 5.688]], "Sr": [[10.531, 8.734, 8.124], [9.015, 4.505, 10.051], [11.057, 9.261, 0.823], [0.995, 8.944, 4.496], [5.195, 9.058, 6.231]]}}, "run_times": ["melt and quench on the learned potential PET-MAD-S 1.6 (with VASP's single points, to correct its pressure), 6 runs (100 to 102 atoms): 4,332 to 8,133 s each on 4 vCPUs (AMD EPYC, Intel Xeon).", "r²SCAN+rVV10 relaxation in VASP, 6 runs (100 to 102 atoms): 266 to 2,433 s each on 16 vCPUs (AMD EPYC, Intel Xeon).", "r²SCAN response to a field in VASP, 4 runs (100 to 102 atoms): 1,033 to 1,884 s each on 16 vCPUs (AMD EPYC).", "r²SCAN+rVV10 force constants in VASP, 4 runs (100 to 102 atoms): 452 to 1,139 s each on 16 vCPUs (AMD EPYC).", "r²SCAN+rVV10 elastic constants in VASP, 6 runs (100 to 102 atoms): 697 to 1,323 s each on 16 vCPUs (AMD EPYC, Intel Xeon).", "HSE06 levels in VASP, 4 runs (100 to 102 atoms): 148 to 226 s each on 16 vCPUs (AMD EPYC).", "r²SCAN optical spectrum in VASP, 4 runs (100 to 102 atoms): 473 to 720 s each on 16 vCPUs (AMD EPYC, Intel Xeon)."]}